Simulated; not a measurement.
{"formula": "Na2S2O3", "space_group": "P2_1/c", "property": "point defect", "of": {"defect": "F on O's site", "site": ["O", "4e", 0.1634, 0.7041, 0.1163]}, "method": {"name": "HSE06 supercell at one k-point, with the atoms held where r²SCAN left them after a search in PBEsol, and corrected for its size", "program": "VASP 6.6.1, with our DFT code for the band gap and the permittivities, and pydefect 0.10.1 for the correction", "known_error": "Twenty donors' levels were 0.13 eV from measured ones on average, but the eight deeper than 0.1 eV were 0.3 off and the worst 1.2; it binds localised holes less deeply than our study in r²SCAN, by up to 2 eV in the widest gaps."}, "notes": ["Only the nearest neighbours are listed, so longer bonds may be left out.", "The remaining notes are on the crystal's structure and ground state.", "The gap in r²SCAN is typically 20 to 30% too narrow, by our tests."], "caution": "Some of these results are doubtful; see the notes after them.", "values": {"host_band_gap_eV": 5.68, "stable_charges": [1, -1], "transition_levels": [{"charges": "+1/-1", "above_valence_band_eV": 2.23, "below_conduction_band_eV": 3.46}]}, "structure": {"cell": {"a": 8.48, "b": 8.077, "c": 6.4, "beta": 96.81}, "sites": [["Na", "4e", 0.0464, 0.1967, 0.1236], ["Na", "4e", 0.4177, 0.6261, 0.7046], ["S", "4e", 0.2331, 0.5479, 0.2044], ["S", "4e", 0.2883, 0.1047, 0.4753], ["O", "4e", 0.1182, 0.0372, 0.824], ["O", "4e", 0.1634, 0.7041, 0.1163], ["O", "4e", 0.3834, 0.5857, 0.3394]], "relaxed_in": "r²SCAN", "starting_structure": "a measured one from the Crystallography Open Database"}, "ground_state": {"method": "r²SCAN", "program": "our DFT code", "energy_above_hull_meV_per_atom": 44, "magnetic_order": "none"}, "notes_on_the_results": {"notes": ["Charges from +1 to −1 were calculated, in a supercell of 56 atoms whose images lie 10.0 Å apart. There, at one mean-value k-point, away from Γ, VASP relaxed 13 defect structures with PBEsol, and then, with r²SCAN, the best at each charge that the defect held. A relaxation stops, often at its first step in the second functional, once it is predicted to gain under 4 meV more in the first or 8 meV in the second, and that gain is counted. One that runs out of steps may have up to 50 meV left. The size correction (after Kumagai and Oba) uses a static permittivity of 5.3 to 6.7 by axis. Of three sites it is on the one that is lowest at a charge of +1, by 0.01 and 0.03 eV in PBEsol. Its other charges were started only there, and on another site its levels may differ.", "VASP then ran HSE06 on three of the defect's structures and on the perfect cell, with the atoms held. Those are the states that were stable in r²SCAN or might become so, and the hybrid hasn't tested any other charge. The valence-band top is the perfect cell's highest level, moved by r²SCAN's step from its k-point to the true top, and the gap of 5.7 eV is HSE06's by our DFT code.", "As the Fermi level rises through the gap, the defect's charge goes from +1 to −1. (+1/−1) lies 2.23 eV above the valence-band top and 3.46 eV below the conduction-band bottom. It takes more than one electron at once (negative U), and there the charge 0 lies 0.18 eV higher.", "Counting from the valence-band top, the study from r²SCAN's energies, in the same gap, has (+1/0) unsettled at 1.27 eV; (0/−1) at 2.95 eV. That study's energy at a charge of 0 isn't plain r²SCAN's, whose self-interaction tends to spread a carrier. The trapped hole's energy is taken from its orbital, as calculated in the same structure without that carrier.", "At a charge of +1, it has 1 S at 1.66 Å, where O had 1 S at 1.48 Å. At a charge of −1, it has 4 Na at 2.21 to 2.25 Å, where O had 1 S at 1.48 Å and 1 Na at 2.35 Å (of which 1 S is now 2.85 Å away), and lies 1.6 Å off the site, and 2 O atoms have moved 0.7 to 0.9 Å off their sites.", "With self-interaction taken out, the study in r²SCAN traps a hole 2.95 eV from the valence-band top, at a charge of 0. Methods can differ by half an eV or more on such a carrier, even on one structure.", "HSE06 often makes so wide a gap too narrow, by a few tenths of an eV or, in the widest, by over 2 eV, so levels may lie further from one edge or both than is given, and one just inside the true gap may be missed."]}, "run_times": {"this_property": ["Our DFT code, r²SCAN single point (28 atoms, 24 k-points): 21 s on 4 vCPUs (Intel Xeon).", "Our DFT code, HSE06 single point with band energies (28 atoms, 12 k-points, bands at 2 k-points): 82 s on 16 vCPUs (Intel Xeon).", "Our DFT code, r²SCAN single point with band energies (28 atoms, 54 k-points, bands at 4 k-points): 9 s on 16 vCPUs (Intel Xeon).", "Our DFT code, r²SCAN DFPT Γ-point phonons, permittivity and Born charges with their ground state (28 atoms, 24 k-points, further k-points of its own for the field's response): 1.9 min on 16 vCPUs (Intel Xeon).", "pydefect, finite-size charge corrections, 30 runs: 1 to 3 s each on 4 vCPUs, summing to 59 s.", "Its runs, timed or not, include those on the perfect crystal, and the semilocal search for the defect's structures."]}}